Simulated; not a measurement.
{"formula": "Cs2Be2AsP", "space_group": "Cm", "property": "spin–orbit splittings at the band edges", "method": {"name": "r²SCAN with spin–orbit coupling", "program": "dft", "known_error": "In our tests on 11 semiconductors with no atom heavier than tellurium, r²SCAN's split-off energies were typically 5% under the measured ones (in Carrier and Wei, arXiv:cond-mat/0403409), while its gaps are usually too narrow, and its spin splittings have had only one test against measurement (Sakano et al., arXiv:1205.3005)."}, "notes": ["The bands, and so the gap, were made self-consistent with spin–orbit coupling, with no atom moved.", "Coordinates of k are in the reciprocal axes of the conventional cell.", "The remaining notes are on the crystal's structure and ground state.", "The gap in r²SCAN+rVV10 is typically 20 to 30% too narrow, by our tests."], "values": {"r²SCAN_gap_without_the_coupling_eV": 1.91, "r²SCAN_gap_with_the_coupling_eV": 1.9, "valence_top_at": "near k = (0.08, 0, −0.04)", "conduction_bottom_at": "near k = (0.33, 0.5, 0.15)", "valence_spin_splitting_meV": 2, "valence_spin_splitting_coefficient_α_eV_Å": 0.07, "conduction_spin_splitting_meV": 1}, "structure": {"cell": {"a": 13.84, "b": 3.807, "c": 6.566, "beta": 106.97}, "sites": [["Cs", "2a", 0, 0, 0], ["Cs", "2a", 0.1801, 0, 0.6217], ["Be", "2a", 0.3004, 0, 0.2234], ["Be", "2a", 0.869, 0, 0.3783], ["As", "2a", 0.4442, 0, 0.4969], ["P", "2a", 0.7335, 0, 0.1187]], "relaxed_in": "r²SCAN+rVV10", "starting_structure": "a calculated one from the Open Quantum Materials Database"}, "ground_state": {"method": "r²SCAN+rVV10", "program": "dft", "energy_above_hull_meV_per_atom": 1, "magnetic_order": "none"}, "notes_on_the_results": {"notes": ["Without the coupling, neither edge is a threefold level that lies clear of the other bands, so no split-off energy is given.", "Spins at the valence edge: the band's two branches lie 1.9 meV apart. The edge lies 0.048 Å⁻¹ from Γ, where time reversal makes them meet, and under 1 meV higher than the band there. Near Γ they part by 2αk, with a linear coefficient α of 0.07 eV Å along [0 1 0] and next to nothing across it. The edge was found in a direction in which α is under 0.05 eV Å. The spins keep mostly to one axis, roughly along [1 0 1]. Their component along it makes up 93% of their squared length, with each direction of k weighted by its splitting squared. Rashba's pattern makes up 66% of the spins' squared length, with the same weights.", "Spins at the conduction edge: the band's two branches lie 1.1 meV apart. The edge lies 0.144 Å⁻¹ from the zone-boundary point k = (0.5, 0.5, 0), where time reversal makes them meet, and 16 meV lower than the band there. That is more than the splitting, so the edge has been moved by something else, and no linear coefficient describes it."]}, "run_times": {"this_property": ["r²SCAN single point, 2 runs (6 atoms): 7 s (72 k-points) and 20 s (240 k-points) on 4 vCPUs.", "r²SCAN single point with band energies, 3 runs (6 atoms, 72 k-points): from 9 s (bands at 37 k-points) to 12 s (bands at 133 k-points) on 4 vCPUs (AMD EPYC), summing to 31 s.", "r²SCAN+SOC single point with band energies (6 atoms, 72 k-points, with a search for the band edges over many further k-points): 9 s on 16 vCPUs (AMD EPYC).", "Together these used 6.3 vCPU-minutes."]}}